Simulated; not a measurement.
{"formula": "SrCu2O2", "space_group": "I4_1/amd", "property": "an insulator's optical gap, which is its quasiparticle gap less the exciton's binding", "method": {"name": "G₀W₀ with the Wannier–Mott model, starting from the crystal as relaxed in r²SCAN", "program": "dft", "as_run": ["Optical gap by G₀W₀, with the Wannier–Mott model in place of the Bethe–Salpeter equation, in the DFT code, from r²SCAN's states on its structure from r²SCAN. Spin–orbit coupling, phonons and the ions' screening are left out."], "by_quantity": ["optical gap: G₀W₀ and the Wannier–Mott model, for the lowest exciton, which may be dark or indirect; with the binding by the Wannier–Mott model"], "in_general": "The lowest singlet exciton's binding energy is taken off G₀W₀'s gap from r²SCAN. Spin–orbit coupling, phonons and the ions' screening are left out. The result missed 45 measured optical gaps above 3 eV by 0.4 eV on average, against HSE06's 0.8. It averaged 0.3 eV too low above 5 eV. Those tests extrapolated the basis, where this calculation takes the DFT code's correction for it, and their errors needn't hold where compact d or f levels form a band edge. The DFT code calculates the quasiparticle levels and solves the equation. Our own scripts extrapolate both in k-points, apply the DFT code's correction for the incomplete basis, subtract the binding from the gap, and use the Wannier–Mott formula for an exciton that is too wide.", "caveats": ["No parameter was fitted to measurement, but r²SCAN is G₀W₀'s usual start here because it came nearest to measured gaps in tests, which may have included this crystal."]}, "notes": ["Optical gap by G₀W₀, with the Wannier–Mott model in place of the Bethe–Salpeter equation, in the DFT code, from r²SCAN's states on its structure from r²SCAN. Spin–orbit coupling, phonons and the ions' screening are left out."], "caution": "Some of these results are doubtful; see the notes after them.", "values": {"optical_gap_by_G₀W₀_and_the_Wannier–Mott_model_in_eV": "3.15 (with the binding by the Wannier–Mott model)", "energy_of_the_lowest_direct_exciton_by_G₀W₀_and_the_Wannier–Mott_model_in_eV": 3.15, "excess_of_the_least_direct_gap_over_the_band_gap_by_G₀W₀_before_the_exciton_in_eV": 0, "binding_energy_of_the_exciton_that_the_optical_gap_counts_in_eV": "0.1 (by the Wannier–Mott model)", "band_gap_by_G₀W₀_before_the_exciton_in_eV": 3.25, "is_found_to_have_a_dark_or_weak_lowest_exciton_with_no_bright_line_within_0.4_eV_(counted_as_no_if_its_brightness_isn't_calculated)": false}, "structure": {"origin_choice": 2, "cell": {"a": 5.459, "c": 9.795}, "sites": [["Sr", "4a", 0, 0.75, 0.125], ["Cu", "8d", 0, 0, 0.5], ["O", "8e", 0, 0.25, 0.1251]], "relaxed_in": "r²SCAN", "starting_structure": "a calculated one from the Materials Project"}, "notes_on_the_results": {"notes": ["Band gap by G₀W₀: 3.25 eV, direct, at Γ.", "The exciton is too wide for the equation's k-meshes, so its binding there isn't settled. The Wannier–Mott model stands in, with r²SCAN's masses and an electronic permittivity of 5.57 by perturbation theory. It gives a binding energy of 0.10 eV. The exciton's brightness isn't calculated.", "Optical gap: 3.15 eV, with a numerical error of about 0.32 eV. That error's share from the basis isn't measured for this crystal, but is taken as 40% of G₀W₀'s correction for it, and at least 0.25 eV.", "The compact d levels of Cu converge very slowly with the basis in GW, so where they form a band edge, the gap rests on the DFT code's correction for that basis, and may be off by a few tenths of an eV."], "on_the_method": {"caveats": ["The exciton is too wide for the equation's k-meshes, so its binding there isn't settled. The Wannier–Mott model stands in, with r²SCAN's masses and an electronic permittivity of 5.57 by perturbation theory. It gives a binding energy of 0.10 eV.", "The compact d levels of Cu converge very slowly with the basis in GW, so where they form a band edge, the gap rests on the DFT code's correction for that basis, and may be off by a few tenths of an eV."], "uncertainty_of_the_calculation": {"optical gap": "0.32 eV"}}}, "run_times": {"this_calculation": ["G₀W₀@r²SCAN quasiparticle energies with their ground state, 2 runs (10 atoms, 391 bands, 100 eV screening cutoff): 13 s (16 k-points) and 22 s (32 k-points) on 4 vCPUs (AMD EPYC).", "G₀W₀@r²SCAN quasiparticle energies without the basis correction, with their ground state (10 atoms, 32 k-points, 391 bands, 100 eV screening cutoff): 27 s on 4 vCPUs (Intel Xeon).", "G₀W₀@r²SCAN quasiparticle energies with the basis correction, with their ground state (10 atoms, 32 k-points, 280 bands, 101 eV screening cutoff): 28 s on 4 vCPUs (Intel Xeon).", "r²SCAN single point with band energies, 3 runs (10 atoms): from 10 s (75 k-points, bands at 4 k-points) to 12 s (245 k-points, bands at 12 k-points) on 4 vCPUs (AMD EPYC), summing to 32 s.", "r²SCAN DFPT permittivity and Born charges with their ground state (10 atoms, 144 k-points, 288-point k-mesh for the field's response in a reduced basis, 800-point k-mesh for the sum of the electric susceptibility): 46 s on 16 vCPUs (AMD EPYC).", "BSE@r²SCAN singlet and triplet excitons with their ground state and RPA screening, 4 runs (10 atoms, 5 valence and 3 conduction bands, 117 empty bands in the screening, 50 eV screening cutoff): from 6 s (32 k-points) to 5.5 min (7×7×7 k-mesh) on 16 vCPUs, summing to 9.0 min.", "Together these used 2.7 vCPU-hours."]}}